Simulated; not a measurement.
{"formula": "Ca3Ge2P4", "space_group": "P2_1/c", "property": "point defect", "of": {"defect": "interstitial H"}, "method": {"name": "DD-RSH-CAM supercell at one k-point, with the atoms held where r²SCAN left them after a search in PBEsol, and corrected for its size", "program": "VASP 6.6.1, with our DFT code for the band gap and the permittivities, and pydefect 0.10.1 for the correction", "known_error": "Hydrogen's levels were 0.13 eV from measured ones on average in eight semiconductors."}, "notes": ["Charges from +1 to −1 were calculated, in a supercell of 108 atoms whose images lie 11.7 Å apart. There, at one mean-value k-point, away from Γ, VASP relaxed 13 defect structures with PBEsol, and then, with r²SCAN, the best at each charge that the defect held. A relaxation stops, often at its first step in the second functional, once it is predicted to gain under 4 meV more in the first or 8 meV in the second, and that gain is counted. One that runs out of steps may have up to 50 meV left. The size correction (after Kumagai and Oba) uses a static permittivity of 15.0 to 16.5 by axis.", "Only its likeliest places were calculated, so a lower one may have been missed. Only the nearest neighbours are listed, so longer bonds may be left out."], "values": {"host_band_gap_eV": 1.47, "stable_charges": [1, -1], "transition_levels": [{"charges": "+1/-1", "above_valence_band_eV": 1.23, "below_conduction_band_eV": 0.23}]}, "structure": {"cell": {"a": 7.127, "b": 17.474, "c": 7.056, "beta": 111.73}, "sites": [["Ca", "4e", 0.2157, 0.1831, 0.0117], ["Ca", "4e", 0.2571, 0.0607, 0.5115], ["Ca", "4e", 0.2622, 0.5596, 0.5043], ["Ge", "4e", 0.2092, 0.6259, 0.0303], ["Ge", "4e", 0.3187, 0.742, 0.9158], ["P", "4e", 0.0049, 0.5592, 0.7502], ["P", "4e", 0.0367, 0.6852, 0.224], ["P", "4e", 0.4905, 0.1974, 0.7731], ["P", "4e", 0.4998, 0.5661, 0.2448]], "relaxed_in": "r²SCAN", "starting_structure": "a measured one from the Crystallography Open Database"}, "ground_state": {"method": "r²SCAN", "program": "our DFT code", "energy_above_hull_meV_per_atom": 0, "magnetic_order": "none"}, "notes_on_the_results": {"notes": ["VASP then ran DD-RSH-CAM on three of the defect's structures and on the perfect cell, with the atoms held. Those are the states that were stable in r²SCAN or might become so, and the hybrid hasn't tested any other charge. The valence-band top is the perfect cell's highest level, moved by r²SCAN's step from its k-point to the true top, and the gap of 1.5 eV is DD-RSH-CAM's by our DFT code. DD-RSH-CAM's share of exact exchange falls from 100% at short range to 11% at long range, which is the inverse of the crystal's electronic permittivity, and is half way between at 0.4 Å.", "As the Fermi level rises through the gap, the defect's charge goes from +1 to −1. (+1/−1) lies 1.23 eV above the valence-band top and 0.23 eV below the conduction-band bottom. It takes more than one electron at once (negative U), and there the charge 0 lies 0.20 eV higher by a hydrogen-like estimate.", "Counting from the valence-band top, the study from r²SCAN's energies, in HSE06's gap of 1.4 eV, has (+1/−1) at 1.11 eV. That puts (+1/−1) 0.26 eV below HSE06's conduction-band bottom.", "At a charge of +1, it has 1 P at 1.44 Å. At a charge of −1, it has 4 Ca at 2.26 to 2.40 Å and 2 P at 2.60 Å.", "The remaining notes are on the crystal's structure and ground state.", "At its size, the gap in r²SCAN is typically 20 to 40% too narrow, by our tests, and can be under half the real one."]}, "run_times": {"this_property": ["Our DFT code, r²SCAN DFPT permittivity and Born charges with their ground state (36 atoms, 30 k-points, further k-points of its own for the field's response): 7.1 min on 16 vCPUs (AMD EPYC).", "Our DFT code, RPA@r²SCAN dielectric matrix at one q-point with its ground state (36 atoms, 2 k-points, 3,405 empty bands, 100 eV screening cutoff): 6.5 min on 16 vCPUs (AMD EPYC).", "Our DFT code, DD-RSH-CAM single point (36 atoms, 12 k-points): 5.0 min on 32 vCPUs (AMD EPYC).", "Our DFT code, r²SCAN single point (36 atoms, 12 k-points): 24 s on 4 vCPUs (AMD EPYC).", "Our DFT code, HSE06 single point (36 atoms, 12 k-points): 3.9 min on 32 vCPUs (AMD EPYC).", "Our DFT code, r²SCAN single point with band energies (36 atoms, 24 k-points, bands at 4 k-points): 21 s on 16 vCPUs (AMD EPYC).", "Our DFT code, r²SCAN DFPT Γ-point phonons, permittivity and Born charges with their ground state (36 atoms, 30 k-points, further k-points of its own for the field's response): 10 min on 16 vCPUs (AMD EPYC).", "pydefect, finite-size charge corrections, 15 runs: 2 to 3 s each on 4 vCPUs, summing to 42 s.", "Its runs, timed or not, include those on the perfect crystal, and the semilocal search for the defect's structures."]}}